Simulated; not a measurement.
{"formula": "Pa2Np2S7", "space_group": "Cm", "property": "orbital make-up of the electronic states", "method": {"name": "r²SCAN, with Löwdin's projections of the states", "program": "our DFT code", "known_error": "In our tests on 61 crystals, our DFT code and VASP agreed within 0.05 eV on a centre and 1 point on a share nine times in ten, but another choice of orbitals often changes a share by 10 to 60% of itself, and typically moves a centre by 0.1 eV, or by 0.3 for an early metal's d and 0.7 for a metal's p."}, "notes": ["Our DFT code projects the states on free atoms' orbitals, made orthogonal by Löwdin's method, and our own script averages over energy, so counts and shares are approximate.", "A shell's centre is the mean energy of the middle 80% of its filled states, over all its element's atoms, and its marks are the means around their 10% and 90% points. Its count includes its share of the bonds, so a formally empty shell has one too.", "In reality the 5f states of Pa and Np are much changed by spin–orbit coupling and by correlation, which are left out, so their figures are only a rough guide.", "The shares of the highest filled and the lowest empty state are means over any states that are degenerate with them. Those within 0.3 eV can differ, since a flatter band nearby can outweigh that state.", "The rest of the states lies in shells that aren't named, such as most elements' outer s, or in no orbital, as between the atoms. Most metals' empty p shells aren't projected on, so their neighbours' counts and shares take in part of that weight.", "The d shells of Pa and Np are wide enough to take in part of the neighbours' states, so their weight in the filled states can be too high.", "The remaining notes are on the crystal's structure and ground state.", "Few compounds of Pa have been made, so a missing competing phase is likelier than usual.", "A partly filled 5f shell has several states in r²SCAN, and a calculation can end in one that is up to 0.1 eV per atom above the lowest, with another gap and another ranking of the magnetic orders. An order of the 5f electrons can distort a crystal far more here than it really does: in our tests it strained a cubic one by 3.5%.", "The ground state's moments on protactinium and neptunium are the spins alone, without the orbital moments that spin–orbit coupling brings. The real moments on protactinium and neptunium, and their order, may be quite different, or they may vanish.", "r²SCAN puts the filled 5f levels of protactinium and neptunium too high and the empty ones too low, so the real gap may be much wider than r²SCAN's.", "The ground state's two gaps alone don't show whether spin–orbit coupling has inverted the bands.", "With spin–orbit coupling a gap in r²SCAN is usually too narrow, unless the bands are inverted, so it needn't be nearer the real one than the gap without.", "r²SCAN can choose the wrong magnetic order, or give one to a crystal that really has none."], "structure": {"cell": {"a": 16.41, "b": 3.904, "c": 8.734, "beta": 119.66}, "sites": [["Pa", "2a", 0, 0, 0], ["Pa", "2a", 0.4818, 0, 0.4657], ["Np", "2a", 0.2358, 0, 0.4685], ["Np", "2a", 0.7298, 0, 0.9212], ["S", "2a", 0.1217, 0, 0.6305], ["S", "2a", 0.209, 0, 0.1268], ["S", "2a", 0.3472, 0, 0.8589], ["S", "2a", 0.5397, 0, 0.8274], ["S", "2a", 0.5896, 0, 0.2773], ["S", "2a", 0.8716, 0, 0.5311], ["S", "2a", 0.9136, 0, 0.2093]], "relaxed_in": "r²SCAN", "starting_structure": "a calculated one from the Alexandria database"}, "values": {"filled_shells": {"Pa 6d": {"electrons_per_atom": 2.4, "centre_eV": null, "lower_mark_eV": null, "upper_mark_eV": -2.3}, "Pa 5f": {"electrons_per_atom": 1.7, "centre_eV": -1.59, "lower_mark_eV": -4.1, "upper_mark_eV": -0.1}, "Np 6d": {"electrons_per_atom": 2.0, "centre_eV": null, "lower_mark_eV": null, "upper_mark_eV": -1.7}, "Np 5f": {"electrons_per_atom": 4.2, "centre_eV": -0.78, "lower_mark_eV": -2.3, "upper_mark_eV": -0.5}, "S 3p": {"electrons_per_atom": 4.4, "centre_eV": -3.65, "lower_mark_eV": -5.4, "upper_mark_eV": -2.1}}, "shares_within_0.3_eV_of_the_valence_band_top_percent": {"Pa 5f": 69, "Np 5f": 10, "Pa 6d": 8, "Np 6d": 7, "S 3p": 4, "the rest": 2}, "shares_within_0.3_eV_of_the_conduction_band_bottom_percent": {"Pa 5f": 71, "Np 6d": 11, "Np 5f": 6, "Pa 6d": 5, "S 3p": 4, "the rest": 3}, "shares_of_the_highest_filled_state_percent": {"Pa 5f": 62, "Np 6d": 12, "Pa 6d": 11, "Np 5f": 9, "S 3p": 4, "the rest": 2}, "shares_of_the_lowest_empty_state_percent": {"Pa 5f": 60, "Np 6d": 20, "Np 5f": 8, "Pa 6d": 6, "S 3p": 3, "the rest": 3}}, "ground_state": {"method": "r²SCAN", "program": "our DFT code", "energy_above_hull_meV_per_atom": 22, "magnetic_order": "antiferromagnetic"}, "notes_on_the_results": {"notes": ["Part of Pa 6d lies far down, among the s bands, which pull its lower mark down to −13.3 eV, and can pull its centre too, which comes out at −5.58 eV, so neither is given as a value.", "Part of Np 6d lies far down, among the s bands, which pull its lower mark down to −13.1 eV, and can pull its centre too, which comes out at −5.11 eV, so neither is given as a value.", "Energies are from the valence-band top, and states are counted down to −12 eV, or −17 for Pa 6d, Np 6d and S 3p. A shell may have gaps between its marks, so its centre is a mean and needn't be a level. Weight in a distant band can pull a mark far out, and the centre too.", "The remaining notes are on the crystal's structure and ground state.", "The crystal's relaxation began in space group Imm2 with 11 atoms in the primitive cell, and didn't keep that symmetry."]}, "run_times": {"this_property": ["Our DFT code, r²SCAN single point with density of states (22 atoms, 96 k-points, 392-point k-mesh for the density of states, spin-polarised): 8.2 min on 16 vCPUs (Intel Xeon)."]}}